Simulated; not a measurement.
{"formula": "C16H12N2O8Zn", "space_group": "Fdd2", "property": "relaxed structure and formation energy", "method": {"name": "r²SCAN+rVV10", "program": "dft", "known_error": "On molecular and organic crystals with hydrogen in our tests, none with a Hubbard U, it put 14 formation energies 0.1 eV per atom below their measured enthalpies, and made volumes 5% too small, on average. Its competing phases and elements may have used any of our builds. Put on one zero, their energies agreed within 0.13 meV per atom in nine of ten, but about one magnetic run in fifty ended in another state."}, "notes": ["The hull is built from a list of measured and predicted phases of these elements, in the same method. Most of those were relaxed by a learned potential and then loosely by DFT, which in a few left the potential's cell as it was.", "The formation energy leaves out zero-point energy, which matters with so much hydrogen.", "An organic compound can lie far above the hull and still keep, since its bonds change only over high barriers.", "The groups are judged by their atoms' distances, and leave out bonds to metals.", "A label such as H1 counts that element's sites, in the structure's order.", "The formation energy is relative to N₂ molecules, H₂ molecules, hcp Zn, graphite and O₂ molecules.", "Our list of phases has no other structure of this formula, so none was compared.", "The gap in r²SCAN+rVV10 is typically 20 to 30% too narrow, by our tests."], "structure": {"cell": {"a": 12.28, "b": 34.5, "c": 7.14}, "sites": [["N", "16b", 0.0591, 0.1738, 0.0018], ["H", "16b", -0.0035, 0.2685, 0.4813], ["H", "16b", 0.0047, 0.2111, 0.211], ["H", "16b", 0.0391, 0.1515, 0.2687], ["H", "16b", 0.0765, 0.069, 0.8217], ["H", "16b", 0.0879, 0.125, 0.6005], ["H", "16b", 0.1289, 0.2256, 0.1019], ["Zn", "8a", 0, 0, 0.3109], ["C", "16b", 0.0481, 0.2134, 0.0792], ["C", "16b", 0.0536, 0.074, 0.2046], ["C", "16b", 0.0513, 0.144, 0.1229], ["C", "16b", 0.0585, 0.106, 0.0623], ["C", "16b", 0.0715, 0.0986, 0.8718], ["C", "16b", 0.0736, 0.1672, 0.8162], ["C", "16b", 0.079, 0.1295, 0.7496], ["C", "16b", 0.0895, 0.1999, 0.6778], ["O", "16b", 0.0464, 0.0399, 0.1346], ["O", "16b", 0.0531, 0.1949, 0.5188], ["O", "16b", 0.0581, 0.0822, 0.373], ["O", "16b", 0.1048, 0.4784, 0.9877]], "relaxed_in": "r²SCAN+rVV10", "before_relaxation": {"source": "a measured one from the Crystallography Open Database", "space_group": "Fdd2", "cell": {"a": 12.742, "b": 34.469, "c": 7.233}, "sites": [["N", "16b", 0.0648, 0.1741, 0], ["H", "16b", 0.0066, 0.2731, 0.522], ["H", "16b", 0.0467, 0.2129, 0.2109], ["H", "16b", 0.0477, 0.15, 0.2483], ["H", "16b", 0.0771, 0.0726, 0.8316], ["H", "16b", 0.0881, 0.1241, 0.6231], ["H", "16b", 0.1181, 0.2291, 0.0461], ["Zn", "8a", 0, 0, 0.31], ["C", "16b", 0.0549, 0.2142, 0.0763], ["C", "16b", 0.057, 0.0742, 0.2064], ["C", "16b", 0.0572, 0.1445, 0.1206], ["C", "16b", 0.0629, 0.1062, 0.0624], ["C", "16b", 0.0741, 0.0986, 0.8748], ["C", "16b", 0.0772, 0.167, 0.8159], ["C", "16b", 0.0809, 0.1291, 0.7517], ["C", "16b", 0.0929, 0.1995, 0.6761], ["O", "16b", 0.0473, 0.0401, 0.1373], ["O", "16b", 0.0563, 0.1943, 0.5209], ["O", "16b", 0.0622, 0.083, 0.3702], ["O", "16b", 0.1022, 0.4779, 0.983]]}}, "values": {"formation_energy_eV_per_atom": -0.446, "energy_above_hull_meV_per_atom": 218, "cohesive_energy_eV_per_atom": 5.2, "band_gap_eV": 3.0, "gap_is_direct": false, "least_direct_gap_eV": 3.05, "density_g_per_cm3": 1.87, "volume_Å3_per_atom": 9.7, "magnetic_order": "none", "covalent_groups_of_non_metals_per_formula_unit": {"C8H6NO4": 2}, "dimensions_of_bonding": 3, "is_polar": true, "nearest_neighbours_Å": {"H–C": 1.08, "C–O": 1.23, "N–C": 1.35, "C–C": 1.38, "Zn–O": 1.95}, "neighbours": {"N": "3 C (1 at 1.35, 1 at 1.36 and 1 at 1.48 Å)", "H1, H2, H3, H4, H5 and H6": "1 C at 1.08 to 1.09 Å", "Zn": "4 O at 1.95 Å [ZnO₄ tetrahedron, angles 99 to 120°]", "C1": "3 H (2 at 1.08 and 1 at 1.09 Å) and 1 N at 1.48 Å", "C2 and C8": "2 O at 1.23 to 1.28 Å (126 to 128° apart) and 1 C at 1.50 to 1.51 Å", "C3": "1 H at 1.08 Å, 1 N at 1.35 Å and 1 C at 1.38 Å (N–C–C 121°)", "C4": "3 C (1 at 1.38, 1 at 1.39 and 1 at 1.50 Å)", "C5 and C7": "1 H at 1.08 Å and 2 C at 1.38 to 1.39 Å (C–C–C 119 to 120°)", "C6": "1 N at 1.36 Å and 2 C at 1.39 and 1.51 Å", "O1 and O4": "1 C at 1.27 to 1.28 Å and 1 Zn at 1.95 Å (C–O–Zn 115 to 116°)", "O2 and O3": "1 C at 1.23 to 1.24 Å"}, "lowest_mixture_of_other_formulas": [{"formula": "(NH4)4(CO3)(HCO3)2·H2O", "space_group": "Fmm2", "share_of_atoms": 0.474, "formation_energy_eV_per_atom": -0.915, "structure_is_from": "the Materials Project"}, {"formula": "C", "share_of_atoms": 0.359}, {"formula": "Zn7(CO3)2(OH)10", "space_group": "C2/c", "share_of_atoms": 0.09, "formation_energy_eV_per_atom": -1.403, "structure_is_from": "the Materials Project"}, {"formula": "H2O", "space_group": "R-3", "share_of_atoms": 0.038, "formation_energy_eV_per_atom": -1.067, "structure_is_from": "the Materials Project"}, {"formula": "ZnCO3", "space_group": "R-3c", "share_of_atoms": 0.038, "formation_energy_eV_per_atom": -1.623, "structure_is_from": "the Materials Project"}], "energy_above_that_mixture_meV_per_atom": 218}, "measured": ["Measured at 150 K: a = 12.742 Å, b = 34.469 Å and c = 7.233 Å (Yang et al., Journal of Solid State Chemistry, 2011; COD 1563182). The relaxed volume is 4.8% smaller. In the measured cell, the relaxed fractional coordinates put every atom but H within 0.10 Å of its measured place, and every H within 0.54 Å. A measured place of H is often rough, above all where it was found with X-rays, which hardly see H and put it too near the atom that it is bonded to."], "notes_on_the_results": {"notes": ["DFT reaches this structure both by itself and after a learned potential has taken the relaxation's first steps. No distortion of lower symmetry was looked for, except any that an order of spins or orbitals brings, so the crystal may be unstable against one.", "No moments survive from a start with parallel spins.", "The band gap is indirect, from the zone-boundary point k = (0.5, 0.5, 0.5) to Γ. The least direct gap lies at Γ. Here k is in the reciprocal axes of the conventional cell."]}, "run_times": {"relaxation_and_ground_state": ["The learned potential PET-MAD, first guess at the structure, which DFT may not use (78 atoms): 50 s on 4 vCPUs (AMD EPYC).", "r²SCAN+rVV10 single point, 3 runs (78 atoms): from 18 s (15 k-points, spin-polarised) to 29 s (64 k-points) on 16 vCPUs (AMD EPYC), summing to 67 s.", "r²SCAN+rVV10 relaxation, 2 runs (78 atoms): 22 s (9 k-points, 8 steps) and 35 s (15 k-points, 12 steps) on 16 vCPUs (AMD EPYC).", "r²SCAN+rVV10 single point with band energies, 2 runs (78 atoms, 15 k-points): 20 s (bands at 22 k-points) and 20 s (bands at 13 k-points) on 16 vCPUs (AMD EPYC).", "Together these used 47 vCPU-minutes."]}}